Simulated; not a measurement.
{"formula": "SrRuN3", "space_group": "P2/m", "property": "relaxed structure and formation energy", "method": {"name": "r²SCAN", "program": "dft", "known_error": "On compounds other than oxides and halides in our tests, it missed measured formation enthalpies by 0.06 eV per atom and volumes by 1.6% on average. Its competing phases and elements may have used any of our builds. Put on one zero, their energies agreed within 0.13 meV per atom in nine of ten, but about one magnetic run in fifty ended in another state."}, "notes": ["A learned potential took the relaxation's first steps, and DFT finished it. No distortion of lower symmetry was looked for, except any that an order of spins or orbitals brings, so the crystal may be unstable against one.", "The hull is built from a list of measured and predicted phases of these elements, in the same method. Most of those were relaxed by a learned potential and then loosely by DFT, which in a few left the potential's cell as it was.", "In our tests the cohesive energies of 22 transition metals missed by 0.4 eV per atom on average, and a compound carries its elements' errors in proportion.", "The states at the Fermi level are averaged over about 0.1 eV.", "A label such as N1 counts that element's sites, in the structure's order.", "The formation energy is relative to fcc Sr (ferromagnetic in r²SCAN, unlike the real metal; the moments lower that metal by about 8 meV per Sr atom), hcp Ru and N₂ molecules.", "Our list of phases has no other structure of this formula, so none was compared."], "values": {"formation_energy_eV_per_atom": -0.335, "energy_above_hull_meV_per_atom": 60, "cohesive_energy_eV_per_atom": 4.83, "band_gap_eV": 0.0, "states_at_fermi_level_per_eV_per_atom": 0.34, "unenhanced_sommerfeld_coefficient_mJ_per_K2_per_mol_of_atoms": 0.79, "density_g_per_cm3": 5.24, "volume_Å3_per_atom": 14.61, "magnetic_order": "none", "dimensions_of_bonding": 3, "is_polar": false, "nearest_neighbours_Å": {"N–N": 1.2, "Ru–N": 1.85, "Sr–N": 2.69}, "neighbours": {"Sr": "8 N at 2.69 to 3.04 Å [distorted SrN₈ cube; 2 more N at 3.54 Å]", "Ru": "4 N (2 at 1.85, 1 at 1.93 and 1 at 2.24 Å) [RuN₄ square, uneven bonds, angles 76 to 103°; 1 more N at 2.99 Å]", "N1": "2 Ru at 1.85 Å (180° apart) and 4 Sr at 2.74 Å", "N2": "2 Ru at 1.93 Å (180° apart) and 4 Sr at 2.70 Å", "N3": "1 N at 1.20 Å, 1 Ru at 1.85 Å (N–N–Ru 156°) and 2 Sr at 3.04 Å", "N4": "1 N at 1.20 Å, 1 Ru at 2.24 Å (N–N–Ru 128°) and 2 Sr at 2.69 Å"}, "shortest_distances_of_other_pairs_Å": {"Sr–Ru": 3.24, "Ru–Ru": 3.71, "Sr–Sr": 3.77}, "lowest_mixture_of_other_formulas": [{"formula": "SrN2", "space_group": "I4/mmm", "share_of_atoms": 0.6, "formation_energy_eV_per_atom": -0.654, "structure_is_from": "the Materials Project"}, {"formula": "N2", "space_group": "Pa-3", "share_of_atoms": 0.2, "formation_energy_eV_per_atom": -0.016, "structure_is_from": "the Materials Project"}, {"formula": "Ru", "share_of_atoms": 0.2}], "energy_above_that_mixture_meV_per_atom": 60}, "structure": {"cell": {"a": 5.62, "b": 3.772, "c": 7.297, "beta": 109.15}, "sites": [["Sr", "2m", 0.1726, 0, 0.8025], ["Ru", "2n", 0.3186, 0.5, 0.1841], ["N", "1b", 0, 0.5, 0], ["N", "1e", 0.5, 0.5, 0], ["N", "2n", 0.2495, 0.5, 0.4156], ["N", "2n", 0.3002, 0.5, 0.5891]], "relaxed_in": "r²SCAN", "before_relaxation": {"source": "a calculated one from the Alexandria database", "space_group": "P2/m", "cell": {"a": 5.676, "b": 3.806, "c": 7.36, "beta": 108.97}, "sites": [["Sr", "2m", 0.1756, 0, 0.8044], ["Ru", "2n", 0.3185, 0.5, 0.1839], ["N", "1b", 0, 0.5, 0], ["N", "1e", 0.5, 0.5, 0], ["N", "2n", 0.2503, 0.5, 0.4165], ["N", "2n", 0.3007, 0.5, 0.5898]]}}, "notes_on_the_results": {"notes": ["Through its 8 N, Sr shares faces with 2 Sr, edges with 2 Sr and 6 Ru, and corners with 4 Sr. Through its 4 N, Ru shares edges with 6 Sr, and corners with 2 Ru (Ru–N–Ru 180°).", "No lower state came from starting with parallel or opposed spins."]}, "run_times": {"relaxation_and_ground_state": ["The learned potential PET-MAD, first guess at the structure, which DFT may not use (10 atoms): 14 s on 4 vCPUs (AMD EPYC).", "r²SCAN single point, 5 runs (10 atoms): from 11 s (240 k-points, light settings) to 16 s (72 k-points, spin-polarised) on 4 vCPUs (AMD EPYC), summing to 62 s.", "r²SCAN single point, 9 runs: from 7 s (10 atoms, 240 k-points, spin-polarised, light settings) to 13 s (20 atoms, 120 k-points, spin-polarised, light settings) on 16 vCPUs (AMD EPYC), summing to 93 s.", "r²SCAN relaxation (10 atoms, 270 k-points, 9 steps): 21 s on 16 vCPUs (AMD EPYC).", "r²SCAN single point with band energies (10 atoms, 320 k-points, bands at 420 k-points): 13 s on 16 vCPUs (AMD EPYC).", "Together these used 39 vCPU-minutes."]}}